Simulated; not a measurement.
{"fragment": "P", "formula": "P", "face": "Al₃Ta(110)", "about": "Part of a survey of atoms and small clusters of C, B, Si and P, some with N or O, which a precursor or co-reactant might leave in the thermal atomic layer deposition of Al3Ta on itself. The slab was cut from the crystal at rev-vdW-DF2's lattice (a = 3.846, c = 8.550 Å), and is 8.1 Å thick, with its lowest 57% of atoms held and Al outermost. In rev-vdW-DF2 it had the lowest surface energy of 23 endings of 9 low-index faces that aren't polar, each in its smallest cell, at chemical potentials midway between those of the film's equilibria with its two neighbouring solids. In rev-vdW-DF2's tests of this slab with Cl, CO and an adatom, a finer k-mesh than the energies' moved an energy of adsorption by up to 0.01 eV (0.7%), a wider cell (where the site was the same) by 0.01 eV (0.6%), and more held layers by 0.04 eV (2.3%), where the percentages are of those energies' mean size.", "method": "Plane-wave PAW DFT. rev-vdW-DF2 made the structures and vibrations, from starts that learned potentials proposed, and r²SCAN+rVV10, optB88-vdW and RPBE are single points on those structures. optB88-vdW is close kin to rev-vdW-DF2, so their agreement shows little, and RPBE has no dispersion, so it binds large fragments too weakly. A star marks what is adsorbed. Each fragment is alone in its cell on a clean face, where a film that grows is crowded and rough. Energies are electronic, with no zero-point energy unless they say so. The slab is Al66Ta18, with its lowest 48 atoms held, in a cell of 1.40 nm² by 22.5 Å, with a dipole correction. Its k-mesh is 2×2 shifted for structures and 3×3 for energies, which are extrapolated from a Gaussian smearing of 0.2 eV. Each energy had a search for lower electronic states. rev-vdW-DF2's also tested for a magnet, and the other methods have spin only where it found one. Free molecules and solids were relaxed in rev-vdW-DF2 too, in cells and meshes of their own, and each method has one cutoff for them and the slab. Atoms count as bonded within 1.22 times the sum of their covalent radii plus 0.1 Å, and hollows of different stacking aren't told apart. Wavenumbers are with the slab held still, so by the reduced mass the stretch of a bond to one of its atoms is too low, by up to about half where that atom is much the lighter.", "search": "The learned potential PET-MAD relaxed 32 starts, which were made by docking it at random sites. Another learned potential relaxed 48 more starts. DFT relaxed 2 of the proposed structures.", "known_errors": ["Against 9 binding energies of H, O and small molecules on Ru, Rh and Ir, derived from measurements, the mean absolute error was 0.33 eV (29% of the mean size) in rev-vdW-DF2, 0.49 (43%) in r²SCAN+rVV10, 0.33 (29%) in optB88-vdW and 0.29 (25%) in RPBE. In rev-vdW-DF2, all of them were too strong. RPBE's error is mostly that of NH₃ and two alkanes, which it binds too weakly or not at all. In rev-vdW-DF2, 7 differences between them of over 0.2 eV (0.61 on average) were 25% off, and 100% had the right sign. So rev-vdW-DF2 missed our pass mark (0.2 eV and 25%, with differences under 50% off and 85% right in sign). Trends between faces are barely tested. No measured case had a halogen, a precursor or a large ligand, or was on Mo or a compound.", "No measured case had B, Si, P, a bare cluster or a C–C scission, and the error in an energy of formation grows with each atom.", "A random 75 early fragments were searched again, about three times as hard and from another seed. In rev-vdW-DF2 that found a state over 0.1 eV lower (3% of a mean formation energy) in 6 of them, by at most 0.8 eV. The larger ones among them had had about 50 to 65 starts on PET-MAD, where later ones have 112."], "formation_energy_eV": {"reaction": "PH3(g) → P* + 1.5 H2(g)", "rev-vdW-DF2": -0.92, "r²SCAN+rVV10": -0.85, "optB88-vdW": -0.94, "RPBE": -0.61, "range": "0.33 eV, 40% of their mean size (0.09 eV without RPBE)", "signs": "agree"}, "in_rev-vdW-DF2": {"bonded": "P to 2 Al and 1 Ta", "bonds_to_the_slab_Å": {"P1–Al(s)": [2.29, 2.29], "P1–Ta(s)": [2.76]}, "bader_charge_e": -1.62, "work_function_eV": {"clean": 4.01, "with_it": 4.32}, "d_band_centre_of_the_bonded_atoms_when_clean_eV": 0.47, "largest_move_of_a_slab_atom_Å": 0.23, "wavenumbers_cm-1": "153 266 327", "poses_and_their_eV_above_it_on_the_structures_mesh": [["P to 2 Al and 1 Ta", 0.0], ["P to 3 Al and 1 Ta", 0.49]], "structure_Å": "P1 0.00 0.00 1.37; Ta(s) 0.00 -1.01 -1.20; Al(s) -1.47 1.26 0.16; Al(s) 1.47 1.26 0.16"}, "run_times": ["a search for a fragment's poses with the learned potential PET-MAD (85 atoms): 44 s on 16 vCPUs (AMD EPYC).", "relaxations with a learned potential, and not DFT (85 atoms): 4 s on one shared H100.", "rev-vdW-DF2 relaxation of a slab, 3 runs (84 to 85 atoms): 35 to 115 s each on 16 vCPUs (AMD EPYC, Intel Xeon).", "rev-vdW-DF2 single point on a slab, with a search for lower electronic states, 3 runs (84 to 85 atoms): 15 to 346 s each on 16 vCPUs (AMD EPYC, Intel Xeon).", "r²SCAN+rVV10 single point on a slab, with a search for lower electronic states, 2 runs (84 to 85 atoms): 89 to 121 s each on 16 vCPUs (AMD EPYC).", "optB88-vdW single point on a slab, with a search for lower electronic states, 2 runs (84 to 85 atoms): 43 to 106 s each on 16 vCPUs (AMD EPYC, Intel Xeon).", "RPBE single point on a slab, with a search for lower electronic states, 2 runs (84 to 85 atoms): 25 to 66 s each on 16 vCPUs (AMD EPYC, Intel Xeon).", "rev-vdW-DF2 force constants of an adsorbate by finite differences in the DFT code (85 atoms): 100 s on 16 vCPUs (Intel Xeon)."]}